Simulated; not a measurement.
{"property": "binding energies and charge levels of a defect pair", "host": "zircon, ZrSiO₄", "formula": "ZrSiO4", "space_group": "I4_1/amd", "defect": "La on a site of Zr next to a vacancy of O", "symbol": "La_Zr–v_O", "method": "The defects' values and the gaps are calculated by DFT, and not measured. The main ones are the hybrid HSE06's, with PBE0's and r²SCAN's beside them where those were obtained. The program is the DFT code, a plane-wave PAW code, at 420 eV, with one mean-value k-point in each supercell. In every functional the cell is held at r²SCAN's lattice, and the host's sites and the distances between them are r²SCAN's. At each charge r²SCAN relaxed many starts in the small cell (sites, bonds made or broken, spins and random moves), and the best of those in the main cell. HSE06 then relaxed the best few at the charges that might be stable, with further starts where a carrier might settle on one atom. PBE0, whose gap is wider, relaxed HSE06's lowest states again. Charged cells have Kumagai and Oba's correction (Phys. Rev. B 89, 195205), by our own code, with the static permittivity. Band edges are the perfect crystal's in the same functional, a hybrid's from a coarse mesh plus r²SCAN's change to a fine one, and they aren't shifted to the measured gap. As a check of the size, r²SCAN's lowest structures were relaxed again in the large cell. There is no spin–orbit coupling, dispersion term or vibrational energy. Each run's spin is collinear and fixed. Open shells with no net spin were tried only on dangling bonds in a covalent crystal, or where some moments had turned over by themselves. Holes on separate anions were mostly tried only with parallel spins, so their net spin is undecided.", "known_error": "Against 60 measured levels of pairs, most of them in Si and none a deep one in an oxide, this method's HSE06 missed by 0.09 eV on average and by at most 0.42, so close levels or spins may be in the wrong order, and 14 of the 60 came out metastable or at or beyond a band's edge. Against 18 measured binding energies HSE06 missed by 0.21 eV on average and by at most 0.74, nearly always binding too strongly. Other functionals' values weren't checked against measurements. Levels in wide-gap oxides and nitrides are probably less sure, since they move with the share of exact exchange. The large cell moved about 95% of r²SCAN's levels and bindings by 0.09 eV or less, though it tends to move a layered host's further. Searching 61 defects again, with three times the random moves, found a lower state in HSE06 for 5 of them, by 0.2 to 0.5 eV, and at 7 of 183 stable charges.", "definitions": "The two parts are nearest neighbours of their kinds of site, and an interstitial lies beside its partner or on an atom beside it. A binding energy is the separate parts' energy less the pair's, so it's positive where they attract. At a fixed charge the parts share it in the cheapest way that their counted states allow, which may leave a hole (h⁺) or an electron (e⁻) to the crystal. At a given Fermi level each has its own stable charge, and electrons come and go at that level. A neutral defect is the lowest of its neutral state and its charged ones with their carriers given to the crystal, at the band's edge or self-trapped. Each charge has the lowest sites, shape and spin that were found for it, so a level may join states on unlike sites. Levels are thermodynamic. Stable charges, structures and unlabelled values are HSE06's. A level at or just beyond an edge is of a localised state, and may lie inside the real gap, above all where HSE06's is too narrow. Another functional's values are for the same charges, from its own valence band, and may lie outside its own gap. They're left out where no such state was obtained in it, or its lowest isn't counted. A state isn't counted if a carrier has over 30% of its weight spread on the far half of the atoms, so shallow, hydrogen-like levels are missing, and such a donor or acceptor shows as charged across the gap. Nor is one in which the host breaks down at an extreme charge, by joining its anions with more holes than the parts bring or by further atoms leaving their sites, though most that have a milder charge's shape do count, as do most pairs with v_O at +2. Such states weren't searched in full. A state's energy is its cell's less the perfect cell's, with its electrons exchanged at the valence band's top and no reservoir for its atoms. Its nearest atoms are in Å from its middle. An atom's moment is the spin in its share of the cell, which can be a neighbour's dangling bond's. A small v is a vacancy.", "notes_with_values_in_HSE06_unless_they_name_another_method": ["Some of these results are doubtful; see the notes after them."], "band_gap_eV": {"HSE06": 6.45, "PBE0": 7.23, "r2SCAN": 5.24}, "binding_energies": {"at_fixed_charge": [{"reaction": "La_Zr(0) + v_O(+2) → La_Zr–v_O(+2)", "binding_eV": {"HSE06": 0.83, "PBE0": 0.84}}, {"reaction": "La_Zr(-1) + v_O(+2) → La_Zr–v_O(+1)", "binding_eV": {"HSE06": 1.18, "PBE0": 1.19, "r2SCAN": 1.29, "r2SCAN_in_the_large_cell": 1.25}}, {"reaction": "La_Zr(-1) + v_O(0) → La_Zr–v_O(-1)", "binding_eV": {"HSE06": 0.55, "PBE0": 0.55, "r2SCAN": 0.59, "r2SCAN_in_the_large_cell": 0.57}}, {"reaction": "La_Zr(-1) + v_O(-1) → La_Zr–v_O(-2)", "binding_eV": {"HSE06": 0.2, "PBE0": 0.19, "r2SCAN": 0.28, "r2SCAN_in_the_large_cell": 0.25}}], "by_fermi_level_in_HSE06": [{"fermi_level": "the valence band's top", "reaction": "La_Zr(+1) + v_O(+2) + e⁻ → La_Zr–v_O(+2)", "binding_eV": {"HSE06": 0.69}}, {"fermi_level": "mid-gap", "reaction": "La_Zr(-1) + v_O(+2) → La_Zr–v_O(+1)", "binding_eV": {"HSE06": 1.18}}, {"fermi_level": "the host's own trapped electron's", "reaction": "La_Zr(-1) + v_O(-2) → La_Zr–v_O(-2) + e⁻", "binding_eV": {"HSE06": -0.21}}], "between_neutral_defects_in_HSE06": {"binding_eV": {"HSE06": 3.48}, "with_their_carriers_in_the_crystal": []}}, "stable_charges_in_HSE06": [2, 1, -1, -2], "charge_transition_levels": [{"transition": "(+2/+1)", "above_valence_band_eV": {"HSE06": 0.13, "PBE0": 0.51}, "below_conduction_band_in_HSE06_eV": 6.32}, {"transition": "(+1/-1)", "above_valence_band_eV": {"HSE06": 3.69, "PBE0": 4.07, "r2SCAN": 2.81, "r2SCAN_in_the_large_cell": 2.8}, "below_conduction_band_in_HSE06_eV": 2.76}, {"transition": "(-1/-2)", "above_valence_band_eV": {"HSE06": 6.23, "PBE0": 6.63, "r2SCAN": 5.35, "r2SCAN_in_the_large_cell": 5.36}, "below_conduction_band_in_HSE06_eV": 0.22}], "levels_of_metastable_charges_between": [{"transition": "(+1/0)", "above_valence_band_eV": {"HSE06": 3.97, "r2SCAN": 2.97}, "below_conduction_band_in_HSE06_eV": 2.48}, {"transition": "(0/-1)", "above_valence_band_eV": {"HSE06": 3.41, "r2SCAN": 2.65}, "below_conduction_band_in_HSE06_eV": 3.04}], "parts_alone": {"La_Zr": {"stable_charges_in_HSE06": [1, 0, -1], "charge_transition_levels": [{"transition": "(+1/0)", "above_valence_band_eV": {"HSE06": 0.15, "PBE0": 0.52, "r2SCAN": -0.11}, "below_conduction_band_in_HSE06_eV": 6.31}, {"transition": "(0/-1)", "above_valence_band_eV": {"HSE06": 0.48, "PBE0": 0.86, "r2SCAN": 0.1}, "below_conduction_band_in_HSE06_eV": 5.97}]}, "v_O": {"stable_charges_in_HSE06": [2, 0, -1, -2], "charge_transition_levels": [{"transition": "(+2/0)", "above_valence_band_eV": {"HSE06": 3.37, "PBE0": 3.76, "r2SCAN": 2.46, "r2SCAN_in_the_large_cell": 2.46}, "below_conduction_band_in_HSE06_eV": 3.08}, {"transition": "(0/-1)", "above_valence_band_eV": {"HSE06": 5.88, "PBE0": 6.28, "r2SCAN": 5.04, "r2SCAN_in_the_large_cell": 5.05}, "below_conduction_band_in_HSE06_eV": 0.57}, {"transition": "(-1/-2)", "above_valence_band_eV": {"HSE06": 5.96, "PBE0": 6.36, "r2SCAN": 5.09, "r2SCAN_in_the_large_cell": 5.09}, "below_conduction_band_in_HSE06_eV": 0.49}], "levels_of_metastable_charges_between": [{"transition": "(+2/+1)", "above_valence_band_eV": {"HSE06": 3.71, "PBE0": 4.09, "r2SCAN": 2.68, "r2SCAN_in_the_large_cell": 2.69}, "below_conduction_band_in_HSE06_eV": 2.74}, {"transition": "(+1/0)", "above_valence_band_eV": {"HSE06": 3.03, "PBE0": 3.42, "r2SCAN": 2.23, "r2SCAN_in_the_large_cell": 2.23}, "below_conduction_band_in_HSE06_eV": 3.42}]}}, "states": [{"method": "HSE06", "charge": 2, "stable_for_fermi_levels_eV": [0.0, 0.13], "net_spin_μB": 1, "structure": "One La lies on an 8-fold site of Zr, with 7 O at 2.29 to 2.44 Å. A 3-fold site of O is empty, 2.10 Å from the La. Of the host's other atoms, these have drawn together: Si–O from 3.31 to 1.74 Å. Of the host's other atoms, these have drawn apart: O–Zr from 2.28 to 3.19 Å. Its largest moments, in μB, are 0.58 on O and 0.30 on O.", "energy_eV": {"HSE06": -1501.067}, "of_which_Kumagai_Oba_correction_eV": 0.389, "nearest_atoms": ["La 0.02 -1.03 -0.20", "O 0.00 -3.29 0.16", "O -2.26 -1.00 -0.59", "O 1.25 -1.05 1.90", "O 0.00 0.27 -2.25", "O -1.29 -1.02 1.85", "O -0.01 -2.30 -2.28", "O 2.43 -1.03 -0.54", "O -0.02 3.49 0.28", "Zr -0.01 2.37 -1.87", "Si -0.01 2.96 1.79", "O 1.97 2.13 -1.22", "O 1.22 2.08 2.33", "O -1.25 2.10 2.34", "O -2.01 2.18 -1.25", "O -0.01 4.07 3.13", "O 4.80 -1.29 -0.99", "O 6.55 -2.21 -2.14"], "next_state_found": {"method": "HSE06", "higher_by_eV": {"HSE06": 0.21}, "net_spin_μB": 1, "structure": "One La lies on an 8-fold site of Zr, with 7 O at 2.30 to 2.59 Å. A 3-fold site of O is empty, 2.08 Å from the La. Of the host's other atoms, these have drawn together: Si–O from 3.31 to 1.74 Å. Of the host's other atoms, these have drawn apart: O–Zr from 2.28 to 3.19 Å. Its largest moments, in μB, are 0.47 on O and 0.42 on O."}}, {"method": "HSE06", "charge": 1, "stable_for_fermi_levels_eV": [0.13, 3.69], "net_spin_μB": 0, "structure": "One La lies on an 8-fold site of Zr, with 7 O at 2.30 to 2.46 Å. A 3-fold site of O is empty, 2.09 Å from the La. Of the host's other atoms, these have drawn together: Si–O from 3.31 to 1.74 Å. Of the host's other atoms, these have drawn apart: O–Zr from 2.28 to 3.18 Å.", "energy_eV": {"HSE06": -1500.934}, "of_which_Kumagai_Oba_correction_eV": 0.122, "nearest_atoms": ["La 0.00 -1.03 -0.19", "O 0.00 -3.30 0.15", "O 2.28 -1.05 -0.60", "O -2.28 -1.01 -0.59", "O 1.28 -1.05 1.87", "O -1.28 -1.04 1.87", "O -0.01 0.27 -2.26", "O -0.02 -2.31 -2.28", "O 0.00 3.49 0.27", "Zr 0.00 2.37 -1.88", "Si 0.00 2.96 1.78", "O -1.24 2.09 2.31", "O 1.24 2.09 2.32", "O 1.99 2.16 -1.25", "O -2.00 2.18 -1.25", "O 0.00 4.07 3.12"], "next_state_found": {"method": "HSE06", "higher_by_eV": {"HSE06": 0.57}, "net_spin_μB": 0, "structure": "One Si lies between the sites, with 4 O at 1.59 to 1.80 Å. One La lies on an 8-fold site of Zr, with 7 O at 2.30 to 2.45 Å. A 4-fold site of Si is empty, 1.01 Å from the Si and 3.59 Å from the La. A 3-fold site of O is empty, 2.57 Å from the Si and 2.09 Å from the La. The two empty sites are 1.62 Å apart. Those two atoms are 4.57 Å apart."}}, {"method": "HSE06", "charge": 0, "stable_for_fermi_levels_eV": null, "net_spin_μB": 1, "structure": "One La lies on an 8-fold site of Zr, with 7 O at 2.31 to 2.46 Å. A 3-fold site of O is empty, 2.08 Å from the La. Its largest moments, in μB, are 0.54 on Si.", "energy_eV": {"HSE06": -1496.966}, "of_which_Kumagai_Oba_correction_eV": 0}, {"method": "HSE06", "charge": -1, "stable_for_fermi_levels_eV": [3.69, 6.23], "net_spin_μB": 0, "structure": "One La lies on an 8-fold site of Zr, with 7 O at 2.33 to 2.49 Å. A 3-fold site of O is empty, 2.03 Å from the La.", "energy_eV": {"HSE06": -1493.554}, "of_which_Kumagai_Oba_correction_eV": 0.104, "nearest_atoms": ["La 0.00 -0.99 -0.20", "Si 0.00 2.09 1.16", "O 2.29 -1.10 -0.60", "O -2.29 -1.10 -0.60", "Zr 0.00 2.29 -1.76", "O -0.01 -3.33 0.16", "O 0.00 0.23 -2.28", "O 1.29 -1.09 1.87", "O -1.29 -1.09 1.87", "O 0.00 3.45 0.18", "O 0.00 -2.34 -2.28", "O -1.20 2.21 2.33", "O 1.21 2.22 2.33", "O -2.08 2.18 -1.30", "O 2.08 2.18 -1.30"]}, {"method": "HSE06", "charge": -2, "stable_for_fermi_levels_eV": [6.23, 6.45], "net_spin_μB": 1, "structure": "One La lies 0.30 Å from an 8-fold site of Zr, with 7 O at 2.34 to 2.60 Å. A 3-fold site of O is empty, 1.84 Å from the La. Its largest moments, in μB, are 0.52 on Zr, 0.10 on La and 0.10 on Si.", "energy_eV": {"HSE06": -1487.326}, "of_which_Kumagai_Oba_correction_eV": 0.439, "nearest_atoms": ["La 0.00 -0.90 -0.20", "Si 0.01 1.93 1.21", "O 2.28 -1.21 -0.60", "O -2.28 -1.21 -0.60", "O 0.00 0.12 -2.36", "Zr 0.00 2.19 -1.81", "O 0.00 3.30 0.22", "O -1.30 -1.22 1.88", "O 1.30 -1.22 1.88", "O -0.01 -3.37 0.16", "O 0.01 -2.45 -2.29", "O -1.21 2.18 2.39", "O 1.22 2.18 2.40", "O 2.11 2.09 -1.33", "O -2.11 2.09 -1.33"]}], "search": {"charges_tried": [-3, -2, -1, 0, 1, 2], "r2SCAN_relaxations_in_the_small_cell": 256, "r2SCAN_relaxations_in_the_main_cell": 22, "HSE06_relaxations": 13}, "host_crystal": {"lattice": "relaxed in r²SCAN", "primitive_cell_Å": ["3.3118 3.3118 2.9941", "-3.3118 -3.3118 2.9941", "3.3118 -3.3118 -2.9941"], "atoms_Å": ["Zr 0.0000 -1.6559 0.7485", "Zr 3.3118 -1.6559 2.2456", "Si 3.3118 -1.6559 -0.7485", "Si 0.0000 -1.6559 3.7426", "O 3.3118 -2.8747 -1.8211", "O 0.0000 -0.4371 4.8152", "O 1.2188 -1.6559 2.6700", "O 2.0930 -1.6559 0.3241", "O 0.0000 -3.7489 1.1729", "O 3.3118 0.4371 1.8211", "O -1.2188 -1.6559 2.6700", "O 4.5306 -1.6559 0.3241"], "static_permittivity_in_r2SCAN_xx_yy_zz": [12.6, 12.6, 11.9], "supercells": {"small": {"atoms": 96, "nearest_image_Å": 11.1}, "main": {"atoms": 180, "nearest_image_Å": 13.8, "matrix": [[-3, -2, -2], [2, 0, -1], [0, -1, 2]], "k_point": [0.23, -0.23, -0.25]}, "large": {"atoms": 360, "nearest_image_Å": 16}}}, "notes_on_the_results": {"notes_with_values_in_HSE06_unless_they_name_another_method": ["v_O(-2) has another spin within 0.1 eV, so its spin is undecided.", "As the cell gives it, v_O would also take the charge -3 within 0.3 eV of the conduction band. That isn't counted, as those electrons may be the host's own, and so may those of any level as near to that band.", "In HSE06 the host traps an electron by itself, 0.09 eV from the band's edge, so a further one that a defect holds no more than 0.05 eV deeper isn't counted."]}, "run_times": ["search of many r²SCAN relaxations, four at a time, in the small cell, 10 runs (95 to 96 atoms): 857 to 2,469 s each on 16 vCPUs (AMD EPYC).", "r²SCAN relaxation, in the main cell, 28 runs: 53 to 273 s each on 8 vCPUs (AMD EPYC, Intel Xeon).", "HSE06 band edges, in the primitive cell (12 atoms): 13 s on 32 vCPUs (AMD EPYC).", "r²SCAN band edges, in the primitive cell, 2 runs (12 atoms): 6 to 14 s each on 32 vCPUs (AMD EPYC).", "HSE06 relaxation, in the main cell, 14 runs: 6 to 42 s each on one H100.", "r²SCAN relaxation, in the large cell, 5 runs: 5 to 12 s each on one H100.", "PBE0 relaxation, in the main cell, 5 runs: 6 to 10 s each on one H100.", "PBE0 band edges, in the primitive cell (12 atoms): 22 s on 32 vCPUs (AMD EPYC)."]}